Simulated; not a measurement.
{"formula": "MgHfN2", "space_group": "R-3m", "property": "surface energy and band edges", "of": {"face": "(1 0 -1 7)", "termination": "half a plane of Mg, with N at 0.48 Å beneath it as cut"}, "method": {"name": "r²SCAN on a slab, with HSE06 for the band edges that are marked so", "program": "dft", "known_error": "In our tests on ten faces, ionisation energies were on average 0.4 eV off in HSE06 and 0.8 in r²SCAN, and up to 1.1 and 1.7 too low (MgO), and seven faces' affinities 0.3 and 0.4 eV off on average, and up to 0.9 and 1.2; the surface energy is untested."}, "notes": ["The band edges are the crystal's own, and leave out the face's states in the gap.", "The cut leaves half of one plane on each side, and a face that ends in a whole plane can have very different values.", "The cut breaks 19.1 Mg–N (2.28 Å) and 7.7 Hf–N (2.20 Å) bonds per nm², for the two new faces together.", "The slab is bare and stoichiometric. A learned potential (PET-OMat) chose its cut and starting positions, from which r²SCAN relaxed it, with its middle held. A reconstruction may have been missed.", "The values leave out spin–orbit coupling.", "The remaining notes are on the crystal's structure and ground state.", "The gap in r²SCAN is typically 20 to 30% too narrow, by our tests."], "structure": {"cell": {"a": 3.182, "c": 15.351}, "sites": [["Mg", "3a", 0, 0, 0], ["Hf", "3b", 0, 0, 0.5], ["N", "6c", 0, 0, 0.2456]], "relaxed_in": "r²SCAN", "starting_structure": "a calculated one from the Alexandria database", "slab": {"atoms": 80, "thickness_A": 17.2, "surface_cell": {"a": 6.36, "b": 8.37, "gamma": 101.0}}}, "values": {"surface_energy_J_per_m2": 1.78, "ionisation_energy_eV": 3.82, "electron_affinity_eV": 2.24, "ionisation_energy_hse06_eV": 4.18, "electron_affinity_hse06_eV": 2.0, "gap_at_face_eV": 1.47, "filled_surface_states_above_valence_top_eV": 0.11, "tensile_surface_stress_averaged_over_directions_N_per_m": 1.2, "outer_atoms_move_out_from_slab_middle_A": {"Mg": -0.1}}, "ground_state": {"method": "r²SCAN", "program": "dft", "energy_above_hull_meV_per_atom": 13, "magnetic_order": "none"}, "notes_on_the_results": {"notes": ["The remaining notes are on the crystal's structure and ground state.", "The crystal lies 13 meV per atom above another structure of this formula, one built by analogy with a form of MgZrN₂, in space group I4_1/amd."]}, "run_times": {"this_property": ["The learned potential PET-OMat, first guess at the structure, which DFT may not use (4 atoms): 10 s on 4 vCPUs (AMD EPYC).", "The learned potential PET-OMat, screening and relaxations of candidate slabs, 3 runs (at most 128 atoms): from 33 s (1 face) to 95 s (13 faces) on 16 vCPUs (AMD EPYC), summing to 2.8 min.", "r²SCAN relaxation in a fixed cell, 6 runs (cell with vacuum): from 12 s (28 atoms, 18 k-points, 4 steps) to 37 s (80 atoms, 6 k-points, 5 steps) on 16 vCPUs (AMD EPYC), summing to 2.1 min.", "r²SCAN single point, 5 runs: from 8 s (4 atoms, 308 k-points) to 29 s (28 atoms, 28 k-points, cell with vacuum) on 4 vCPUs (AMD EPYC), summing to 72 s.", "r²SCAN single point, 7 runs (cell with vacuum): from 10 s (44 atoms, 6 k-points) to 49 s (80 atoms, 12 k-points) on 16 vCPUs (AMD EPYC), summing to 2.8 min.", "r²SCAN single point with band energies, 3 runs (cell with vacuum): from 33 s (40 atoms, 28 k-points, bands at 28 k-points) to 3.9 min (80 atoms, 12 k-points, bands at 20 k-points) on 16 vCPUs, summing to 5.5 min.", "r²SCAN single point with band energies (4 atoms, 196 k-points, bands at 1 k-point): 5 s on 4 vCPUs (AMD EPYC).", "HSE06 single point with band energies (4 atoms, 196 k-points, bands at 2 k-points): 7 s on 16 vCPUs (AMD EPYC).", "HSE06 single point, 3 runs (cell with vacuum): from 27 s (28 atoms, 8 k-points) to 78 s (44 atoms, 6 k-points) on 16 vCPUs (AMD EPYC), summing to 2.8 min.", "Together these used 4.4 vCPU-hours.", "These runs were for 3 cuts of its faces together."]}}